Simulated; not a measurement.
{"formula": "Ba5Pt2O9", "space_group": "P321", "property": "vacancy", "of": {"defect": "Ba vacancy", "site": ["Ba", "2d", "1/3", "2/3", 0.2466], "charge": 0}, "method": {"name": "r²SCAN supercell, relaxed in a fixed cell", "program": "dft", "known_error": "In 25 pure metals the vacancy's energy was 0.3 eV from the measured one on average and up to 1.1 eV off, and five vacancies other than O's in compounds with a gap were 0.2 to 1.1 eV too low; no alloy or metallic compound was checked, and of magnetic compounds only two oxides, whose O vacancies were 0.3 and 0.9 eV too high."}, "notes": ["It is in a supercell of 96 atoms that repeats every 10.2 Å.", "In the compound the chemical potential of Ba is at most its element's, and wherever it is lower, the vacancy costs less by as much.", "Only the neutral defect was calculated, though in a crystal with a gap a charged one may cost less.", "An element's sites are numbered in the order in which the structure lists them.", "The values leave out spin–orbit coupling.", "The remaining notes are on the crystal's structure and ground state.", "In our tests on compounds of Rh, Ir, Pd, Pt or Au with oxygen or a halogen, the gap in r²SCAN was typically 30 to 50% narrower than HSE06's, which may itself be too wide.", "With spin–orbit coupling a gap in r²SCAN is usually too narrow, so it needn't be nearer the real one than the gap without."], "caution": "Some of these results are doubtful; see the notes after them.", "structure": {"cell": {"a": 10.188, "c": 8.926}, "sites": [["Ba", "1a", 0, 0, 0], ["Ba", "2d", "1/3", "2/3", 0.2466], ["Ba", "3e", 0.6339, 0, 0], ["Ba", "3f", 0.6697, 0, 0.5], ["Ba", "6g", 0.0313, 0.3347, 0.7361], ["Pt", "2c", 0, 0, 0.3458], ["Pt", "2d", "1/3", "2/3", 0.5912], ["Pt", "2d", "1/3", "2/3", 0.9001], ["O", "3f", 0.1484, 0, 0.5], ["O", "6g", 0.0069, 0.8329, 0.2215], ["O", "6g", 0.1718, 0.6497, 0.7458], ["O", "6g", 0.1754, 0.4897, 0.0251], ["O", "6g", 0.1764, 0.4938, 0.4664]], "relaxed_in": "r²SCAN", "starting_structure": "a calculated one from the Materials Project"}, "values": {"formation_energy_with_its_atom_put_in_its_element_eV": 5.93, "the_same_with_no_atom_moved_eV": 6.76, "element_as": "bcc Ba (space group Im-3m)", "change_of_net_moment_muB": 2.0}, "ground_state": {"method": "r²SCAN", "program": "dft", "energy_above_hull_meV_per_atom": 0, "magnetic_order": "none"}, "notes_on_the_results": {"notes": ["Of the sites that DFT relaxed, the cheapest is Ba2.", "Relaxing moves the nearest atoms: 6 O by under 0.01 Å on average; 2 Pt by 0.07 Å inwards.", "The crystal's gap in r²SCAN is 2.40 eV, and the vacancy leaves 2.0 empty states about 0.2 eV above the valence band.", "Many real oxides, nitrides and halides trap a hole on one or two anions beside a cation's vacancy, and a functional without exact exchange tends to spread it. So such a vacancy's empty levels may lie much deeper in the gap, and nothing here shows that it is a shallow acceptor.", "A learned potential (PET-OMat) gave DFT its first guesses, and found no other low minimum by pushing the atoms around this vacancy. Nine further starting structures for DFT, on three of the sites, had a new bond between two of the vacancy's anions. One of those gave the lowest form, though those anions moved apart again. Such a starting structure might lower another site too. Also relaxed: Ba2 from its first guess, 0.05 eV higher (its largest move is Ba's 0.19 Å); Ba1 from its first guess, 0.27 eV higher (its largest move is Ba's 0.28 Å); Ba3 from its first guess, 0.96 eV higher (its largest move is Ba's 0.49 Å); Ba2 from a starting structure with bonded anions, 1.16 eV higher; Ba2 from a starting structure with bonded anions, 1.66 eV higher; Ba1 from a starting structure with bonded anions, 1.97 eV higher; Ba3 from a starting structure with bonded anions, 3.09 eV higher; Ba3 from a starting structure with bonded anions, 3.65 eV higher; Ba3 from a starting structure with bonded anions, 3.78 eV higher. Further sites were relaxed only with that potential, which puts Ba4 and Ba5 higher, though it can misrank them.", "The remaining notes are on the crystal's structure and ground state.", "The ground state's band edges weren't searched for again with spin–orbit coupling, so its gap with that may be too wide."]}, "run_times": {"this_property": ["The learned potential PET-OMat, relaxations of a supercell with a vacancy (95 atoms, 5 defect positions): 72 s on 16 vCPUs (Intel Xeon).", "r²SCAN relaxation in a fixed cell, 21 runs (9 k-points): from 68 s (95 atoms, 4 steps) to 14 min (95 atoms, spin-polarised, 16 steps) on 16 vCPUs (AMD EPYC), summing to 56 min.", "r²SCAN single point, 47 runs: from 32 s (48 atoms, 36 k-points) to 4.3 min (95 atoms, 9 k-points, spin-polarised) on 16 vCPUs, summing to 1.7 h.", "r²SCAN single point (48 atoms, 18 k-points): 55 s on 4 vCPUs (AMD EPYC).", "Together these used 42 vCPU-hours.", "Its runs, timed or not, include those on the perfect crystal, but not any shared ones behind its element's energy."]}}